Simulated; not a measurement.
{"formula": "TiVPtZn", "space_group": "F-43m", "property": "magnetic moments under pressure", "method": {"name": "r²SCAN, from cells of slightly less and more volume with the shape and atoms relaxed, at 0 K", "program": "dft", "known_error": "In our tests of r²SCAN on three strongly magnetic metals, the net moment's fall with pressure was within 12% of the measured one in two of them, but three times too small in YFe₂, and in 29 crystals whose d ln m/d ln V was 1 or more, another meta-GGA found no magnetic order in half, and typically differed by a factor of two in the rest."}, "notes": ["The values leave out spin–orbit coupling.", "The remaining notes are on the crystal's structure and ground state.", "r²SCAN can give a metal moments that are too large, or that the real one lacks, and can choose the wrong order."], "values": {"log_moment_slope_with_log_volume": 0.21, "hydrostatic_bulk_modulus_GPa": 173}, "structure": {"cell": {"a": 6.167}, "sites": [["Ti", "4a", 0, 0, 0], ["V", "4c", 0.25, 0.25, 0.25], ["Pt", "4d", 0.75, 0.75, 0.75], ["Zn", "4b", 0.5, 0.5, 0.5]], "relaxed_in": "r²SCAN", "starting_structure": "a calculated one from the Alexandria database"}, "ground_state": {"method": "r²SCAN", "program": "dft", "energy_above_hull_meV_per_atom": 0, "magnetic_order": "ferromagnetic"}, "notes_on_the_results": {"notes": ["With 2% less and more volume (steps of 0.02 in ln V), and the shape and atoms relaxed, in the same magnetic order, the pressure changes by +3.62 and −3.31 GPa, which is a bulk modulus of 173 GPa.", "The integral of the spin density's size, which is 0.83 μB per atom, changes by −0.43% when squeezed and by +0.43% when stretched, so d ln m/d ln V is 0.21. The net moment doesn't change."]}, "run_times": {"this_property": ["r²SCAN relaxation in a fixed cell, 3 runs (4 atoms, 15×15×15 k-mesh, spin-polarised, 1 step): 4 to 6 s each on 16 vCPUs (AMD EPYC), summing to 14 s."]}}